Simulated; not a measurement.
{"formula": "Sm2O2Te", "space_group": "I4/mmm", "property": "refractive index and optical absorption", "method": {"name": "r²SCAN by independent particles, moved to HSE06's gap, without excitons, local fields, phonons or spin–orbit coupling", "program": "our DFT code"}, "notes": ["If p, d or f levels of Te form a band edge, spin–orbit coupling mixes them, which can shrink the spread between polarisations. The 4f electrons of Sm are held in the core, so every transition from or to them is missing, and the real crystal can absorb light below these onsets.", "The onsets share the error of HSE06's gap. In our tests on six semiconductors with 4f electrons in the core, HSE06's gap was narrower than the measured one, mostly an edge of absorption, by 0.35 eV on average and by up to 0.6.", "Coordinates of k are in the reciprocal axes of the conventional cell.", "The remaining notes are on the crystal's structure and ground state.", "Sm is calculated as trivalent, with its 4f electrons held in the core, so their moment and levels are left out. Its PAW file is pslibrary's, regenerated with an added f projector that was set by agreement with VASP.", "The gap in r²SCAN is typically 20 to 30% too narrow, by our tests.", "The ground state's values with spin–orbit coupling are our DFT code's without it, plus the changes that VASP finds in r²SCAN, since our DFT code can't add it with our PAW files that hold 4f electrons in the core."], "caution": "Some of these results are doubtful; see the notes after them.", "structure": {"cell": {"a": 4.003, "c": 12.748}, "sites": [["Sm", "4e", 0, 0, 0.339], ["O", "4d", 0, 0.5, 0.25], ["Te", "2a", 0, 0, 0]], "relaxed_in": "r²SCAN", "starting_structure": "a measured one from the Crystallography Open Database"}, "values": {"refractive_index_at_long_wavelengths": 2.5, "electronic_permittivity": 6.24, "refractive_index_at_589_nm": 2.67, "refractive_index_at_589_nm_by_polarisation": {"across c": 2.77, "along c": 2.46}, "birefringence_at_long_wavelengths": 0.216, "birefringence_at_589_nm": 0.311, "abbe_number": null, "onset_of_direct_absorption_at_1_per_μm_eV": 2.97, "onset_above_band_gap_eV": 0.91, "onset_of_direct_absorption_at_10_per_μm_eV": 3.08, "direct_absorption_at_589_nm_per_μm": 0, "efficiency_of_an_ideal_solar_cell_0.5_μm_thick_by_direct_absorption_percent": 3.2}, "ground_state": {"method": "r²SCAN", "program": "our DFT code", "energy_above_hull_meV_per_atom": 0, "magnetic_order_without_4f_moments": "none"}, "notes_on_the_results": {"notes": ["Every transition is moved up by 0.29 eV, which makes the least direct gap 2.97 eV, as in HSE06. The band gap in HSE06 is 2.06 eV, and without phonons nothing is absorbed between the two.", "The transition across r²SCAN's least direct gap, at the zone-boundary point k = (0, 0, 1), is allowed: its Kane energy 2|p|²/m is 6.74 eV, as a mean over polarisations (10 across c and 0.00 along c). That is summed over the 2 transitions within about 0.03 eV of the lowest.", "Some polarisation reaches 1 per μm at 2.97 eV, and at 3.45 eV all of them do, a spread of 0.47 eV. By axis, it is first reached at 2.97 eV across c and 3.45 eV along c.", "Up to 10 eV, the mean ε₂, smoothed, has peaks of 8.9 at 4.9 eV, 12 at 6.1 eV, 7.3 at 7.0 eV and 5.2 at 9.2 eV.", "The mean index rises by 0.1686 from 656 to 486 nm, for an Abbe number of 9.9, which doesn't count, since with phonons the crystal would absorb some of that light across its indirect gap.", "Sunlight (AM1.5G) offers 13.2 mA/cm² above the band gap of 2.06 eV, of which a film 500 nm thick on a mirror, with no reflection at its front, absorbs 2.0 by direct transitions. With only the radiative loss of a perfect absorber with that gap, a film's efficiency would be 3.2%. With so indirect a gap a real film also absorbs with a phonon's help, as silicon does, and could be far more efficient.", "Spin–orbit coupling, which is left out, narrows the least direct gap by an estimated 0.29 eV, and may move the onsets by as much."], "on_the_method": {"known_error": "We have no test with 4f electrons held in the core, and in our tests on 54 other crystals with direct gaps over 1.2 eV, it missed the refractive index measured below the gap by 3% on average."}}, "run_times": {"this_property": ["Our DFT code, HSE06 single point with band energies (5 atoms, 147 k-points, bands at 5 k-points): 69 s on 16 vCPUs (AMD EPYC).", "Our DFT code, r²SCAN single point with independent-particle optics, 2 runs (5 atoms, 147 k-points): 4 s (1 k-point for the optics, 20 empty bands) and 14 s (31 empty bands) on 4 vCPUs (AMD EPYC).", "Together these used 20 vCPU-minutes."]}}